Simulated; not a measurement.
{"property": "adsorption energy beyond DFT", "adsorbate": "CH4", "adsorbate_name": "methane", "adsorbate_formula": "CH4", "surface": "bare cubic TaN(100), distorted", "series": ["Adsorption of the hydrides of C, N, O and F on bare cubic TaN(100), distorted, changing the element", "Adsorption of the fluoromethanes on bare cubic TaN(100), distorted, changing the number of F", "Adsorption of CHx on bare cubic TaN(100), distorted, changing the number of H", "Adsorption of compounds of C on bare cubic TaN(100), distorted, changing the ligands", "Adsorption of CH4 on the bare (100) faces of cubic nitrides and carbides, changing the compound"], "definition": "The energy of the slab with one adsorbate, less those of the relaxed clean slab and the free adsorbate, so that a negative one means binding. It has no zero-point, thermal or spin–orbit term.", "slab": "The slab was cut from the bulk crystal, with 3 atomic layers. The lowest is held at the bulk's places. The best arrangements from annealing with the learned potential PET-MAD-S were at most 0.01 eV lower in DFT. Its cell has 48 Ta and 48 N, and one adsorbate on one side, which is 0.65 per nm².", "structures": "A value beyond DFT is from single points on r²SCAN+rVV10's lattice and structures, and not at its own minimum. The structure with the adsorbate is the lowest found in which it stays whole, from poses that learned potentials proposed. Its H is near enough to the surface's Ta for a long or partial bond.", "methods": {"RPA": "Exact exchange and the RPA's correlation on PBEsol's orbitals, with PAW, cutoffs of 570 eV for the orbitals and 200 eV for the response, and the DFT code's own corrections for that cutoff and for the mesh. It takes the whole slab, without spin, in a cell 22 Å high, with a shifted 2×2 mesh, and the free adsorbate in a box. The slab has Fermi–Dirac smearing of 0.1 eV.", "the functionals": "Plane-wave PAW DFT, with a dipole correction and Gaussian smearing of 0.2 eV, extrapolated to none. r²SCAN+rVV10 relaxed the slabs at a cutoff of 570 eV with a Γ-centred 3×3 mesh. rev-vdW-DF2 and vdW-DF2 each relaxed the lowest structure and its references again, with no search of its own (so a looser form may be lower in it) and with the slab scaled to its own lattice, at 510 eV (570 for vdW-DF2). The free adsorbate is in a box, at Γ with 0.01 eV of smearing. The DFT code's cutoffs are the middle of a smooth edge, and its single points have its search for lower electronic states. The slab's runs have no spin."}, "known_errors": {"beyond DFT": "This sort of face and adsorbate is unchecked against measurements. In tests of convergence alone, a finer mesh or a higher response cutoff moved the RPA by 0.01 eV (1%) on average.", "the functionals": "Against 5 measured energies of small molecules on RuO₂, IrO₂ and TiN, r²SCAN+rVV10 failed our check. It missed them by 0.47 eV on average (41% of their mean), mostly binding too strongly. The other methods' errors in the energies were 31% in rev-vdW-DF2, 17% in vdW-DF2 and 36% in RPBE. Against the RPA on its own structures, on Cu, Ru, Mo and TiN, r²SCAN+rVV10 bound molecules more strongly by 0.42 eV on average (44%, in 38 cases), and atoms and radicals by 0.45 eV (12%, in 17). rev-vdW-DF2 did so by 21% and 13%. In 70 random cases, two searches that were at least as thorough as this one differed by over 0.05 eV in five (by up to 1.2 eV, or about 50%), and in a sixth only one of them found a minimum with the molecule whole. So a lower structure is missed in a few per cent or more. In 25 cases, 1.3 to 2 times the area moved the energy by 0.02 eV on average (1%), and 0.19 at most. On ten metallic faces two more held layers moved CO's and O's energies by 0.06 eV on average (2%), and by 0.13 at most. "}, "notes": ["Real cubic TaN has vacancies. This perfect, thin slab distorts, which lifts one top N in four and lowers the energy by about 0.17 eV for each top Ta. That pattern is this cell's, not a measured one, and an adsorbate can change it.", "The energies here count from a higher, metastable form."], "adsorption_energy_eV": {"RPA": -0.1, "r²SCAN+rVV10": -0.25, "rev-vdW-DF2": -0.15, "vdW-DF2": -0.14}, "agreement": "All the methods agree on the sign.", "structure": {"about": "In Å, from the slab's nearest atom, with z along the outward normal.", "cell_ang": [[12.409, 0.0, 0.0], [0.0, 12.409, 0.0], [0.0, 0.0, 22.0]], "adsorbate": ["C -1.89 1.38 2.70", "H -1.38 1.93 3.48", "H -2.60 0.67 3.11", "H -1.14 0.83 2.12", "H -2.44 2.10 2.08"], "nearest_atoms_of_the_slab": ["N 0.00 0.00 0.00", "Ta -1.49 1.62 -0.31", "N -3.18 3.12 -0.18", "N -0.06 3.12 0.37", "N -3.12 0.01 -0.18", "Ta -4.83 1.48 -0.32", "Ta -1.47 -1.63 -0.32", "Ta -1.47 4.59 -0.32", "Ta 1.38 1.68 -0.29", "Ta 1.38 -1.67 -0.29"]}, "run_times": ["the RPA on PBEsol's orbitals, in the DFT code, 2 runs (96 to 101 atoms): 456 to 465 s each on one H200.", "the RPA on PBEsol's orbitals, for the free adsorbate, in the DFT code (5 atoms): 16 s on one H200."]}